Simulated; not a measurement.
{"fragment": "CH2NCH", "formula": "C2H3N", "face": "tetragonal WSi₂(112)", "about": "Part of a network of reactions for the thermal atomic layer deposition of WSi2 on itself. The slab was cut from the crystal at rev-vdW-DF2's lattice (a = 3.226, c = 7.858 Å), and is 8.4 Å thick, with its lowest 57% of atoms held and Si outermost. In rev-vdW-DF2 it had the lowest surface energy of 19 endings of 9 low-index faces that aren't polar, each in its smallest cell, at chemical potentials midway between those of the film's equilibria with its two neighbouring solids. In rev-vdW-DF2's tests of this slab with Cl, CO and an adatom, a finer k-mesh than the energies' moved an energy of adsorption by up to 0.005 eV (0.3%), a wider cell (where the site was the same) by 0.04 eV (2.4%), and more held layers by 0.09 eV (5.5%), where the percentages are of those energies' mean size. Its outer atoms shift off their symmetric places, in patterns that lie within 0.02 eV a cell of one another. The film is taken to be this form of the crystal, though it may grow in another, or be amorphous.", "method": "Plane-wave PAW DFT. rev-vdW-DF2 made the structures and vibrations, from starts that learned potentials proposed, and r²SCAN+rVV10, optB88-vdW and RPBE are single points on those structures. optB88-vdW is close kin to rev-vdW-DF2, so their agreement shows little, and RPBE has no dispersion, so it binds large fragments too weakly. A star marks what is adsorbed. Each fragment is alone in its cell on a clean face, where a film that grows is crowded and rough. Energies are electronic, with no zero-point energy unless they say so. The slab is W24Si60, with its lowest 48 atoms held, in a cell of 1.24 nm² by 25 Å, with a dipole correction. Its k-mesh is 2×2 shifted for structures and 3×3 for energies, which are extrapolated from a Gaussian smearing of 0.2 eV. Each energy had a search for lower electronic states. rev-vdW-DF2's also tested for a magnet, and the other methods have spin only where it found one. Free molecules and solids were relaxed in rev-vdW-DF2 too, in cells and meshes of their own, and each method has one cutoff for them and the slab. Atoms count as bonded within 1.22 times the sum of their covalent radii plus 0.1 Å, and hollows of different stacking aren't told apart. Wavenumbers are with the slab held still, so by the reduced mass the stretch of a bond to one of its atoms is too low, by up to about half where that atom is much the lighter.", "search": "The learned potential PET-MAD relaxed 112 starts, which were made by docking it at random sites. It then tried 64 changes to the lowest. Another learned potential relaxed 144 more starts. DFT relaxed 3 of the proposed structures.", "known_errors": ["Against 9 binding energies of H, O and small molecules on Ru, Rh and Ir, derived from measurements, the mean absolute error was 0.33 eV (29% of the mean size) in rev-vdW-DF2, 0.49 (43%) in r²SCAN+rVV10, 0.33 (29%) in optB88-vdW and 0.29 (25%) in RPBE. In rev-vdW-DF2, all of them were too strong. RPBE's error is mostly that of NH₃ and two alkanes, which it binds too weakly or not at all. In rev-vdW-DF2, 7 differences between them of over 0.2 eV (0.61 on average) were 25% off, and 100% had the right sign. So rev-vdW-DF2 missed our pass mark (0.2 eV and 25%, with differences under 50% off and 85% right in sign). Trends between faces are barely tested. No measured case had a halogen, a precursor or a large ligand, or was on Mo or a compound.", "A random 75 early fragments were searched again, about three times as hard and from another seed. In rev-vdW-DF2 that found a state over 0.1 eV lower (3% of a mean formation energy) in 6 of them, by at most 0.8 eV. The larger ones among them had had about 50 to 65 starts on PET-MAD, where later ones have 112."], "first_starts_that_became_something_else_on_PET-MAD": {"CH2NC* + H*": 1, "cyclo[CH2CHN]*": 1}, "formation_energy_eV": {"reaction": "2 CH4(g) + NH3(g) → CH2NCH* + 4 H2(g)", "rev-vdW-DF2": 2.27, "r²SCAN+rVV10": 2.54, "optB88-vdW": 2.21, "RPBE": 3.25, "range": "1.04 eV, 41% of their mean size (0.33 eV without RPBE)", "signs": "agree"}, "in_rev-vdW-DF2": {"bonded": "C to 1 Si (×2); N to 1 Si", "bonds_to_the_slab_Å": {"C1–Si(s)": [1.91], "N3–Si(s)": [1.87], "C4–Si(s)": [1.97]}, "own_bonds_Å": {"C1–H2": 1.1, "C1–N3": 1.32, "N3–C4": 1.47, "C4–H5": 1.1, "C4–H6": 1.1}, "bader_charge_e": -1.61, "bader_charges_e": {"C1": -0.07, "H2": 0.06, "N3": -1.4, "C4": -0.27, "H5": 0.04, "H6": 0.03}, "work_function_eV": {"clean": 4.63, "with_it": 4.05}, "largest_move_of_a_slab_atom_Å": 0.42, "poses_and_their_eV_above_it_on_the_structures_mesh": [["C to 1 Si (×2); N to 1 Si", 0.0], ["C to 1 Si (×2); N to 1 W", 0.13], ["C to 2 Si; N to 1 Si; C to 1 Si", 0.49]], "structure_Å": "C1 0.00 0.00 1.42; H2 0.45 0.51 2.28; N3 0.43 -1.21 1.11; C4 1.58 -1.93 1.69; H5 1.21 -2.75 2.33; H6 2.21 -1.24 2.28; Si(s) -1.03 0.82 0.04; Si(s) -0.32 -2.01 -0.40; Si(s) 2.48 -2.62 0.08"}, "run_times": ["a search for a fragment's poses with the learned potential PET-MAD (90 atoms): 512 s on 16 vCPUs (Intel Xeon).", "relaxations with a learned potential, and not DFT (90 atoms): 23 s on one shared H100.", "rev-vdW-DF2 relaxation of a slab, 4 runs (84 to 90 atoms): 26 to 267 s each on 16 vCPUs (AMD EPYC, Intel Xeon).", "rev-vdW-DF2 single point on a slab, with a search for lower electronic states, 3 runs (84 to 90 atoms): 16 to 801 s each on 16 vCPUs (AMD EPYC, Intel Xeon).", "r²SCAN+rVV10 single point on a slab, with a search for lower electronic states, 2 runs (84 to 90 atoms): 82 to 108 s each on 16 vCPUs (AMD EPYC).", "optB88-vdW single point on a slab, with a search for lower electronic states, 2 runs (84 to 90 atoms): 29 to 82 s each on 16 vCPUs (AMD EPYC).", "RPBE single point on a slab, with a search for lower electronic states, 2 runs (84 to 90 atoms): 19 to 41 s each on 16 vCPUs (AMD EPYC).", "rev-vdW-DF2 force constants of an adsorbate by finite differences in the DFT code (90 atoms): 997 s on 16 vCPUs (Intel Xeon)."]}